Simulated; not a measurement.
{"formula": "DyRh2Si2", "space_group": "I4/mmm", "property": "vacancy", "of": {"defect": "Dy vacancy", "charge": 0}, "method": {"name": "r²SCAN supercell, relaxed in a fixed cell", "program": "our DFT code", "known_error": "In 25 pure metals the vacancy's energy was 0.3 eV from the measured one on average and up to 1.1 eV off; no alloy or metallic compound was checked, and of magnetic compounds only two oxides, whose O vacancies were 0.3 and 0.9 eV too high."}, "notes": ["It is in a supercell of 60 atoms that repeats every 9.9 Å.", "The 4f electrons of Dy are held in the core, so their moments are left out, and their number can't change beside a vacancy.", "In the compound the chemical potential of Dy is at most its element's, and wherever it is lower, the vacancy costs less by as much.", "The remaining notes are on the crystal's structure and ground state.", "Dy is calculated as trivalent, with its 4f electrons held in the core, so their moment and levels are left out. Its PAW file is pslibrary's, regenerated with an added f projector that was set by agreement with VASP."], "values": {"formation_energy_with_its_atom_put_in_its_element_eV": 4.38, "the_same_with_no_atom_moved_eV": 4.46, "element_as": "hcp Dy (space group P6_3/mmc; taken without spin, though weak 5d moments would lower that metal by about 20 meV per atom in r²SCAN with 4f frozen)", "change_of_net_moment_without_4f_moments_muB": 0.0}, "structure": {"cell": {"a": 4.034, "c": 9.937}, "sites": [["Dy", "2a", 0, 0, 0], ["Rh", "4d", 0, 0.5, 0.25], ["Si", "4e", 0, 0, 0.3778]], "relaxed_in": "r²SCAN", "starting_structure": "a calculated one from the Materials Project"}, "ground_state": {"method": "r²SCAN", "program": "our DFT code", "energy_above_hull_meV_per_atom": 0, "magnetic_order_without_4f_moments": "none"}, "notes_on_the_results": {"notes": ["Relaxing moves the nearest atoms: 8 Si by 0.03 Å inwards; 8 Rh by 0.01 Å outwards.", "A learned potential (PET-OMat) gave DFT its first guess, and found no other low minimum by pushing the atoms around this vacancy."]}, "run_times": {"this_property": ["The learned potential PET-OMat, relaxations of a supercell with a vacancy (59 atoms, 1 defect position): 24 s on 16 vCPUs (Intel Xeon).", "Our DFT code, r²SCAN relaxation in a fixed cell, 2 runs (16 k-points, 4 steps): 27 s (59 atoms) and 32 s (60 atoms) on 16 vCPUs (Intel Xeon).", "Our DFT code, r²SCAN single point, 4 runs (59 atoms): from 23 s (16 k-points, spin-polarised) to 1.7 min (16 k-points) on 16 vCPUs (Intel Xeon), summing to 4.3 min.", "Our DFT code, r²SCAN single point, 2 runs (5 atoms): 8 s (192 k-points) and 17 s (1,728 k-points) on 4 vCPUs (Intel Xeon).", "Together these used 93 vCPU-minutes.", "Its runs, timed or not, include those on the perfect crystal, but not any shared ones behind its element's energy."]}}